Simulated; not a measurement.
{"subject": "A step of wet etching: the Si–O bond of SiF₃–OSi(OH)₃, attacked in water by F⁻, with 3 further water molecules", "context": "The cluster is a free molecule that stands for one site of SiO₂, with no lattice to hold it. The etchant is met in ammonium fluoride and buffered HF. Clusters and etchants are crossed systematically, so this needn't be a workable etch, and one step's rate isn't a film's etch rate.", "cluster_smiles": "O[Si](O)(O)[O:2][Si:1](F)(F)F", "etchant_smiles": "[F-:3]", "numbered_atoms": "1 is the centre, 2 leaves it, and 3 or an atom like it attacks. Protons on N, O, S and halogens are free to move, so the names are of the starting forms.", "total_charge": -1, "method": {"search": "A learned potential (OrbMol-v2), with a correction for the solvent that we fitted to DFT, searched at random for the complexes, intermediates and saddles, with protons passing directly or by way of the other molecules. It kept only paths on which the named etchant breaks the named bond, though a water may bind the centre too, and which leave the cluster's other bonds whole. So an attack by another of the molecules, on another bond or on a capping group may be faster. Most of that search ran on a quicker network that we taught to copy the potential, which then refined the lowest. All structures are closed shells, so no path by way of radicals, or of the solid's own electrons and holes, was searched.", "structures_and_vibrations": "B3LYP-D4 in PySCF, in a C-PCM continuum of water with SMD's radii (but at least 2 Å for metals), then converged the lowest candidates, followed each saddle downhill to both its ends by relaxations in short steps, and gave the vibrations, by differences of its forces. Its basis is def2-SVP on H to F, and def2-TZVP on heavier atoms without the main groups' f functions, with diffuse functions on N, chalcogens and halogens. Every structure, vibration and energy here is from DFT or beyond. ", "energies": "Final energies are single points by PySCF, in the def2-TZVPD basis with density fitting, in SMD's continuum of water at 25 °C, with SMD18's radii for Br and I and at least 2 Å for each metal. Elements past Kr have def2's scalar-relativistic core potentials, and there is no other relativity, no spin–orbit coupling and no counterpoise correction. The second continuum is C-PCM, with 1.2 times the van der Waals radii (1.32 Å for H, and at least 2.4 Å for metals) and no surface tensions. The values in a vacuum are on the same structures. There most ions with two or more negative charges don't bind their last electrons, which only the basis holds in. CCSD(T) is a composite estimate of its basis limit in a vacuum, with ωB97M-V's solvation energy added: Hartree–Fock in quadruple zeta, MP2's correlation extrapolated from triple and quadruple zeta (both by PySCF), and Psi4's DLPNO-CCSD(T) less its local MP2 in triple zeta, with its normal cut-offs, but for a tight one on pairs and looser ones on triples. The bases are jun-cc-pV(n+d)Z for H, B to F and Al to Cl, cc-pwCVnZ for the d block, and aug-cc-pwCVnZ less its highest diffuse shell for the heavier p block, with core potentials from Cu on. The d block's outer cores and the heavier p block's d shells are correlated, and other cores are frozen. On 14 small reactions of ours, the local approximation was 0.014 eV (0.6% of their mean size) from canonical CCSD(T) on average, and at most 0.04 eV (3%), and bound every complex a little too weakly.", "charges_and_bond_orders": "Charges, Wiberg's bond orders (both in intrinsic atomic orbitals) and frontier levels are ωB97M-V's in SMD. Atoms are numbered by their lines in that point's own structure, and angles are in degrees.", "free_energies": "A free energy adds to each method's energy the zero-point and thermal terms of a rigid rotor and harmonic oscillator, with Grimme's free-rotor entropy for soft modes, at 1 mol/L. Each state is the lowest arrangement that was found for it, with no symmetry number or entropy of conformers, so values are for one bond. Changes of conformer and of hydrogen bonds, the moves of protons away from an intermediate's centre or within the reactants' and products' complexes, and a metal's uptake of water are all taken to be fast.", "barriers_and_rates": "The barrier is the largest rise in free energy along the path, from the separate reactants, their complex, or any intermediate that is reached before that rise's top. B3LYP-D4, with estimated thermal terms, judges which minima off the path are so reached. But where such a minimum seemed deep enough to raise the barrier, and its way in lay within about 30 kJ/mol of that top, ωB97M-V at 25 °C settles it for all methods. Every method's barrier is along the path that is lowest by ωB97M-V, which needn't be its own lowest. Rates are Eyring's, with no tunnelling or recrossing. The continuum is that of pure water at 25 °C at every temperature, which is a rough stand-in for a hot or concentrated bath, and its own entropy is counted in the energy. Bringing molecules together costs a gas's entropy here, so a barrier from the separate reactants probably grows too fast with temperature, by roughly 15 kJ/mol in 100 K, and these rates give no reliable activation energy."}, "known_errors": "These calculations missed their check against measurements, in every method. On 31 measured rates of molecules in water, ωB97M-V's barriers are 13 kJ/mol (17%) off on average, which is over a hundredfold in rate. It orders 49 of 53 clearly different pairs of molecules' rates rightly, but its differences are about as far off as the measured ones are large. Against 19 etch rates of Si, Ge and their compounds, each taken as one site's barrier, it's 27 kJ/mol (30%) off, and orders only 16 of 21 clear pairs rightly, so it doesn't predict selectivities. Its 22 activation energies are 30 kJ/mol (51%) too low on average. No molecule tested an oxidation, fluoride's attack on Si, or any bond of Si or Ge but Si–O, and nothing tested HfO₂, ZrO₂, a low-k film or any III–V compound but AlN. For Si–O bonds, ωB97M-V's barriers are 13 kJ/mol (19%) too high on average for four methylsiloxanes with H₃O⁺ and OH⁻, but 30 (30%) too low against six etch rates of silica. In our own tests, three new searches in place of the one, with an earlier and less thorough way of following them up, moved 102 barriers by 4 kJ/mol (6%) on average, 13 of them by over 10, and by at most 26. Converging and vibrating the structures again in a triple-zeta basis on every atom moved 21 smaller cases' barriers by 1.2 kJ/mol (1.4%) on average, and by at most 4. The forces leave out the grid's response. Adding it, on a finer grid, moved 34 structures' free energies by 0.3 kJ/mol on average (0.4% of a typical barrier), and by at most 3.", "separate_reactants": {"about": "The zero of every level is the cluster alone at 1 mol/L, and the etchant together with its waters at 1 mol/L, each in the continuum.", "cluster": {"centre": "Si6", "centre's_charge": 2.16, "centre's_neighbours": [{"atoms": "Si6–O5", "group": "O(Si), which leaves", "length_ang": 1.58, "bond_order": 0.79, "charge": -1.03, "hydrogen_bonds_accepted": 0}, {"atoms": "Si6–F7", "group": "F", "length_ang": 1.584, "bond_order": 0.66, "charge": -0.57, "hydrogen_bonds_accepted": 0, "angle_from_the_leaving_atom": 112}, {"atoms": "Si6–F8", "group": "F", "length_ang": 1.582, "bond_order": 0.67, "charge": -0.57, "hydrogen_bonds_accepted": 0, "angle_from_the_leaving_atom": 111}, {"atoms": "Si6–F9", "group": "F", "length_ang": 1.584, "bond_order": 0.66, "charge": -0.57, "hydrogen_bonds_accepted": 0, "angle_from_the_leaving_atom": 112}], "highest_filled_eV": -11.769, "lowest_empty_eV": 0.443, "imaginary_modes_counted_as_real_per_cm": ["36i"]}, "etchant_with_its_waters": {"molecules": "F⁻ + 3 H₂O", "highest_filled_eV": -11.043, "imaginary_modes_counted_as_real_per_cm": ["44i"]}}, "mechanism": "associative: the centre takes a new group, and the bond breaks afterwards", "lowest_path_found": [{"point": "held point 1", "what": "No lower saddle was found for this part, in which Si6–F10 forms. In its place this is the structure relaxed with Si6–F10 held apart, from which DFT falls to the bonded side when it's let go.", "force_left_on_that_bond_eV_per_ang": 0.04, "free_energy_at_25_C_kJ_per_mol": {"ωB97M-V": 9.0, "PBE0-D3(BJ)": 4.9, "r²SCAN-D4": -1.7, "LC-ωPBE-D3(BJ)": 11.7, "CCSD(T)": 13.9, "ωB97M-V in C-PCM": 6.2}, "energy_without_thermal_terms_by_ωB97M-V_kJ_per_mol": -62.9, "centre": "Si6", "centre's_charge": 2.14, "centre's_neighbours": [{"atoms": "Si6–O5", "group": "O(Si), which leaves", "length_ang": 1.572, "bond_order": 0.81, "charge": -1.02, "hydrogen_bonds_accepted": 0}, {"atoms": "Si6–F7", "group": "F", "length_ang": 1.59, "bond_order": 0.65, "charge": -0.57, "hydrogen_bonds_accepted": 0, "angle_from_the_leaving_atom": 110}, {"atoms": "Si6–F8", "group": "F", "length_ang": 1.584, "bond_order": 0.66, "charge": -0.56, "hydrogen_bonds_accepted": 0, "angle_from_the_leaving_atom": 114}, {"atoms": "Si6–F9", "group": "F", "length_ang": 1.584, "bond_order": 0.66, "charge": -0.56, "hydrogen_bonds_accepted": 0, "angle_from_the_leaving_atom": 113}, {"atoms": "Si6–F10", "group": "F", "length_ang": 3.279, "bond_order": 0, "charge": -0.67, "hydrogen_bonds_accepted": 3, "angle_from_the_leaving_atom": 78}], "other_imaginary_modes_counted_as_real_per_cm": ["9i"]}, {"point": "intermediate 1", "what": "an adduct", "molecules": "Si₂H₃O₄F₄⁻ + 3 H₂O", "free_energy_at_25_C_kJ_per_mol": {"ωB97M-V": -43.0, "PBE0-D3(BJ)": -38.9, "r²SCAN-D4": -45.5, "LC-ωPBE-D3(BJ)": -35.9, "CCSD(T)": -36.7, "ωB97M-V in C-PCM": -47.9}, "energy_without_thermal_terms_by_ωB97M-V_kJ_per_mol": -126.9, "centre": "Si6", "centre's_charge": 2.05, "centre's_neighbours": [{"atoms": "Si6–O5", "group": "O(Si), which leaves", "length_ang": 1.645, "bond_order": 0.69, "charge": -1.04, "hydrogen_bonds_accepted": 0}, {"atoms": "Si6–F7", "group": "F", "length_ang": 1.633, "bond_order": 0.6, "charge": -0.6, "hydrogen_bonds_accepted": 0, "angle_from_the_leaving_atom": 120}, {"atoms": "Si6–F8", "group": "F", "length_ang": 1.695, "bond_order": 0.52, "charge": -0.64, "hydrogen_bonds_accepted": 0, "angle_from_the_leaving_atom": 93}, {"atoms": "Si6–F9", "group": "F", "length_ang": 1.636, "bond_order": 0.6, "charge": -0.6, "hydrogen_bonds_accepted": 0, "angle_from_the_leaving_atom": 121}, {"atoms": "Si6–F10", "group": "F", "length_ang": 1.716, "bond_order": 0.49, "charge": -0.62, "hydrogen_bonds_accepted": 1, "angle_from_the_leaving_atom": 90}]}, {"point": "saddle 1", "what": "Between the two ends of its descents, Si6–O13 forms.", "unstable_mode_per_cm": "73i", "that_mode_mostly_changes": ["Si6–O13"], "free_energy_at_25_C_kJ_per_mol": {"ωB97M-V": -16.2, "PBE0-D3(BJ)": -7.4, "r²SCAN-D4": -17.1, "LC-ωPBE-D3(BJ)": -5.7, "CCSD(T)": -6.9, "ωB97M-V in C-PCM": -23.3}, "energy_without_thermal_terms_by_ωB97M-V_kJ_per_mol": -101.8, "centre": "Si6", "centre's_charge": 2.03, "centre's_neighbours": [{"atoms": "Si6–O5", "group": "O(Si), which leaves", "length_ang": 1.666, "bond_order": 0.65, "charge": -1.03, "hydrogen_bonds_accepted": 0}, {"atoms": "Si6–F7", "group": "F", "length_ang": 1.68, "bond_order": 0.54, "charge": -0.64, "hydrogen_bonds_accepted": 0, "angle_from_the_leaving_atom": 91}, {"atoms": "Si6–F8", "group": "F", "length_ang": 1.709, "bond_order": 0.5, "charge": -0.61, "hydrogen_bonds_accepted": 1, "angle_from_the_leaving_atom": 89}, {"atoms": "Si6–F9", "group": "F", "length_ang": 1.657, "bond_order": 0.57, "charge": -0.61, "hydrogen_bonds_accepted": 0, "angle_from_the_leaving_atom": 152}, {"atoms": "Si6–F10", "group": "F", "length_ang": 1.634, "bond_order": 0.58, "charge": -0.61, "hydrogen_bonds_accepted": 0, "angle_from_the_leaving_atom": 105}, {"atoms": "Si6–O13", "group": "OH₂", "length_ang": 2.82, "bond_order": 0.07, "charge": -0.75, "hydrogen_bonds_accepted": 1, "angle_from_the_leaving_atom": 78}]}, {"point": "intermediate 2", "what": "an adduct", "molecules": "Si₂H₅O₅F₄⁻ + 2 H₂O", "free_energy_at_25_C_kJ_per_mol": {"ωB97M-V": -34.3, "PBE0-D3(BJ)": -23.0, "r²SCAN-D4": -35.2, "LC-ωPBE-D3(BJ)": -26.0, "CCSD(T)": -21.7, "ωB97M-V in C-PCM": -37.0}, "energy_without_thermal_terms_by_ωB97M-V_kJ_per_mol": -125.8, "centre": "Si6", "centre's_charge": 1.98, "centre's_neighbours": [{"atoms": "Si6–O5", "group": "O(Si), which leaves", "length_ang": 1.717, "bond_order": 0.57, "charge": -1.04, "hydrogen_bonds_accepted": 0}, {"atoms": "Si6–F7", "group": "F", "length_ang": 1.687, "bond_order": 0.52, "charge": -0.65, "hydrogen_bonds_accepted": 0, "angle_from_the_leaving_atom": 91}, {"atoms": "Si6–F8", "group": "F", "length_ang": 1.693, "bond_order": 0.52, "charge": -0.65, "hydrogen_bonds_accepted": 0, "angle_from_the_leaving_atom": 173}, {"atoms": "Si6–F9", "group": "F", "length_ang": 1.704, "bond_order": 0.5, "charge": -0.61, "hydrogen_bonds_accepted": 1, "angle_from_the_leaving_atom": 95}, {"atoms": "Si6–F10", "group": "F", "length_ang": 1.723, "bond_order": 0.48, "charge": -0.63, "hydrogen_bonds_accepted": 1, "angle_from_the_leaving_atom": 92}, {"atoms": "Si6–O13", "group": "OH₂", "length_ang": 1.917, "bond_order": 0.38, "charge": -0.69, "hydrogen_bonds_accepted": 0, "angle_from_the_leaving_atom": 88}]}, {"point": "saddle 2", "what": "Between the two ends of its descents, H17 moves from O13 to O11, H19 moves from O11 to O12 and H22 moves from O12 to O5.", "unstable_mode_per_cm": "500i", "that_mode_mostly_changes": ["O11–H19", "O12–H19"], "free_energy_at_25_C_kJ_per_mol": {"ωB97M-V": -0.8, "PBE0-D3(BJ)": 4.0, "r²SCAN-D4": -13.9, "LC-ωPBE-D3(BJ)": 2.0, "CCSD(T)": 20.3, "ωB97M-V in C-PCM": 1.3}, "energy_without_thermal_terms_by_ωB97M-V_kJ_per_mol": -83.3, "centre": "Si6", "centre's_charge": 1.96, "centre's_neighbours": [{"atoms": "Si6–O5", "group": "O(Si), which leaves", "length_ang": 1.823, "bond_order": 0.47, "charge": -1.0, "hydrogen_bonds_accepted": 1}, {"atoms": "Si6–F7", "group": "F", "length_ang": 1.706, "bond_order": 0.51, "charge": -0.66, "hydrogen_bonds_accepted": 0, "angle_from_the_leaving_atom": 176}, {"atoms": "Si6–F8", "group": "F", "length_ang": 1.736, "bond_order": 0.48, "charge": -0.63, "hydrogen_bonds_accepted": 1, "angle_from_the_leaving_atom": 88}, {"atoms": "Si6–F9", "group": "F", "length_ang": 1.69, "bond_order": 0.51, "charge": -0.65, "hydrogen_bonds_accepted": 0, "angle_from_the_leaving_atom": 89}, {"atoms": "Si6–F10", "group": "F", "length_ang": 1.727, "bond_order": 0.47, "charge": -0.64, "hydrogen_bonds_accepted": 0, "angle_from_the_leaving_atom": 89}, {"atoms": "Si6–O13", "group": "OH", "length_ang": 1.768, "bond_order": 0.54, "charge": -0.87, "hydrogen_bonds_accepted": 1, "angle_from_the_leaving_atom": 92}], "other_changing_bonds": [{"atoms": "O5–H22", "length_ang": 1.505, "bond_order": 0.19}, {"atoms": "O11–H17", "length_ang": 1.039, "bond_order": 0.63}, {"atoms": "O11–H19", "length_ang": 1.265, "bond_order": 0.37}, {"atoms": "O12–H19", "length_ang": 1.16, "bond_order": 0.47}, {"atoms": "O12–H22", "length_ang": 1.037, "bond_order": 0.64}, {"atoms": "O13–H17", "length_ang": 1.496, "bond_order": 0.21}]}, {"point": "intermediate 3", "what": "an adduct", "molecules": "Si₂H₅O₅F₄⁻ + 2 H₂O", "free_energy_at_25_C_kJ_per_mol": {"ωB97M-V": -14.7, "PBE0-D3(BJ)": -4.4, "r²SCAN-D4": -17.2, "LC-ωPBE-D3(BJ)": -7.2, "CCSD(T)": -1.7, "ωB97M-V in C-PCM": -17.9}, "energy_without_thermal_terms_by_ωB97M-V_kJ_per_mol": -100.2, "centre": "Si6", "centre's_charge": 1.98, "centre's_neighbours": [{"atoms": "Si6–O5", "group": "OH(Si), which leaves", "length_ang": 2.023, "bond_order": 0.31, "charge": -0.85, "hydrogen_bonds_accepted": 0}, {"atoms": "Si6–F7", "group": "F", "length_ang": 1.687, "bond_order": 0.52, "charge": -0.65, "hydrogen_bonds_accepted": 0, "angle_from_the_leaving_atom": 86}, {"atoms": "Si6–F8", "group": "F", "length_ang": 1.706, "bond_order": 0.48, "charge": -0.61, "hydrogen_bonds_accepted": 1, "angle_from_the_leaving_atom": 86}, {"atoms": "Si6–F9", "group": "F", "length_ang": 1.686, "bond_order": 0.53, "charge": -0.64, "hydrogen_bonds_accepted": 0, "angle_from_the_leaving_atom": 84}, {"atoms": "Si6–F10", "group": "F", "length_ang": 1.675, "bond_order": 0.54, "charge": -0.64, "hydrogen_bonds_accepted": 0, "angle_from_the_leaving_atom": 176}, {"atoms": "Si6–O13", "group": "OH", "length_ang": 1.737, "bond_order": 0.58, "charge": -0.9, "hydrogen_bonds_accepted": 1, "angle_from_the_leaving_atom": 88}]}, {"point": "saddle 3", "what": "Between the two ends of its descents, Si6–O5 breaks.", "unstable_mode_per_cm": "32i", "that_mode_mostly_changes": ["O5–Si6"], "free_energy_at_25_C_kJ_per_mol": {"ωB97M-V": -12.9, "PBE0-D3(BJ)": -2.5, "r²SCAN-D4": -15.1, "LC-ωPBE-D3(BJ)": -1.5, "CCSD(T)": -2.7, "ωB97M-V in C-PCM": -16.0}, "energy_without_thermal_terms_by_ωB97M-V_kJ_per_mol": -99.3, "centre": "Si6", "centre's_charge": 2.02, "centre's_neighbours": [{"atoms": "Si6–O5", "group": "OH(Si), which leaves", "length_ang": 2.555, "bond_order": 0.12, "charge": -0.9, "hydrogen_bonds_accepted": 0}, {"atoms": "Si6–F7", "group": "F", "length_ang": 1.687, "bond_order": 0.51, "charge": -0.6, "hydrogen_bonds_accepted": 1, "angle_from_the_leaving_atom": 83}, {"atoms": "Si6–F8", "group": "F", "length_ang": 1.639, "bond_order": 0.58, "charge": -0.62, "hydrogen_bonds_accepted": 0, "angle_from_the_leaving_atom": 176}, {"atoms": "Si6–F9", "group": "F", "length_ang": 1.674, "bond_order": 0.55, "charge": -0.61, "hydrogen_bonds_accepted": 1, "angle_from_the_leaving_atom": 77}, {"atoms": "Si6–F10", "group": "F", "length_ang": 1.673, "bond_order": 0.54, "charge": -0.63, "hydrogen_bonds_accepted": 0, "angle_from_the_leaving_atom": 82}, {"atoms": "Si6–O13", "group": "OH", "length_ang": 1.702, "bond_order": 0.64, "charge": -0.89, "hydrogen_bonds_accepted": 1, "angle_from_the_leaving_atom": 82}]}, {"point": "the products' complex", "molecules": "SiHOF₄⁻ + SiH₄O₄ + 2 H₂O", "free_energy_at_25_C_kJ_per_mol": {"ωB97M-V": -30.5, "PBE0-D3(BJ)": -25.1, "r²SCAN-D4": -33.5, "LC-ωPBE-D3(BJ)": -21.1, "CCSD(T)": -24.0, "ωB97M-V in C-PCM": -32.7}, "energy_without_thermal_terms_by_ωB97M-V_kJ_per_mol": -114.9, "centre": "Si6", "centre's_charge": 2.04, "centre's_neighbours": [{"atoms": "Si6–O5", "group": "OH(Si), which leaves", "length_ang": 3.841, "bond_order": 0, "charge": -0.92, "hydrogen_bonds_accepted": 1}, {"atoms": "Si6–F7", "group": "F", "length_ang": 1.653, "bond_order": 0.56, "charge": -0.59, "hydrogen_bonds_accepted": 1}, {"atoms": "Si6–F8", "group": "F", "length_ang": 1.682, "bond_order": 0.53, "charge": -0.65, "hydrogen_bonds_accepted": 0}, {"atoms": "Si6–F9", "group": "F", "length_ang": 1.719, "bond_order": 0.49, "charge": -0.62, "hydrogen_bonds_accepted": 1}, {"atoms": "Si6–F10", "group": "F", "length_ang": 1.639, "bond_order": 0.59, "charge": -0.61, "hydrogen_bonds_accepted": 0}, {"atoms": "Si6–O13", "group": "OH", "length_ang": 1.645, "bond_order": 0.75, "charge": -0.94, "hydrogen_bonds_accepted": 0}]}], "barrier": {"at_25_C_kJ_per_mol": {"ωB97M-V": 42.2, "PBE0-D3(BJ)": 42.9, "r²SCAN-D4": 31.6, "LC-ωPBE-D3(BJ)": 37.9, "CCSD(T)": 57.0, "ωB97M-V in C-PCM": 49.3}, "range_over_the_methods_kJ_per_mol": 25.4, "that_range_as_percent_of_ωB97M-V's_barrier": 60, "by_ωB97M-V_it_runs": "from intermediate 1 to saddle 2", "its_parts_by_ωB97M-V_kJ_per_mol": {"energy_in_a_vacuum": 103.6, "the_continuum": -60.1, "zero_point_energy": -9.0, "thermal_enthalpy": -6.2, "minus_T_times_entropy": 13.9}, "the_same_rise_by_the_structures'_B3LYP-D4_kJ_per_mol": 44.6}, "rates": [{"celsius": 25, "barrier_by_ωB97M-V_kJ_per_mol": 42.2, "log10_of_the_rate_per_second_with_1_mol_per_L_of_etchant": {"ωB97M-V": 5.4, "PBE0-D3(BJ)": 5.3, "r²SCAN-D4": 7.3, "LC-ωPBE-D3(BJ)": 6.2, "CCSD(T)": 2.8, "ωB97M-V in C-PCM": 4.2}}, {"celsius": 80, "barrier_by_ωB97M-V_kJ_per_mol": 44.3, "log10_of_the_rate_per_second_with_1_mol_per_L_of_etchant": {"ωB97M-V": 6.3, "PBE0-D3(BJ)": 6.2, "r²SCAN-D4": 7.9, "LC-ωPBE-D3(BJ)": 7.0, "CCSD(T)": 4.1, "ωB97M-V in C-PCM": 5.3}}], "no_reactants'_complex": "By ωB97M-V at 25 °C, the lowest that was found lies above both the separate reactants and a saddle or held point that leads on from it, so it's left out, and the path starts from the separate reactants.", "another_path": {"mechanism": "associative: the centre takes a new group, and the bond breaks afterwards", "points": ["held point 1", "intermediate 1", "saddle 1", "intermediate 2", {"point": "saddle 4", "what": "Between the two ends of its descents, H19 moves from O12 to O13 and H21 moves from O13 to O11.", "unstable_mode_per_cm": "498i", "that_mode_mostly_changes": ["O13–H21", "O11–H21"], "free_energy_at_25_C_kJ_per_mol": {"ωB97M-V": 5.0, "PBE0-D3(BJ)": 9.6, "r²SCAN-D4": -6.9, "LC-ωPBE-D3(BJ)": 8.7, "CCSD(T)": 25.5, "ωB97M-V in C-PCM": 5.1}, "energy_without_thermal_terms_by_ωB97M-V_kJ_per_mol": -79.1, "note": "By ωB97M-V, with the thermal terms, it lies under a neighbouring minimum, and so is no barrier from that side.", "centre": "Si6", "centre's_charge": 1.95, "centre's_neighbours": [{"atoms": "Si6–O5", "group": "O(Si), which leaves", "length_ang": 1.746, "bond_order": 0.54, "charge": -1.04, "hydrogen_bonds_accepted": 0}, {"atoms": "Si6–F7", "group": "F", "length_ang": 1.737, "bond_order": 0.48, "charge": -0.63, "hydrogen_bonds_accepted": 1, "angle_from_the_leaving_atom": 92}, {"atoms": "Si6–F8", "group": "F", "length_ang": 1.773, "bond_order": 0.43, "charge": -0.61, "hydrogen_bonds_accepted": 1, "angle_from_the_leaving_atom": 90}, {"atoms": "Si6–F9", "group": "F", "length_ang": 1.711, "bond_order": 0.5, "charge": -0.66, "hydrogen_bonds_accepted": 0, "angle_from_the_leaving_atom": 178}, {"atoms": "Si6–F10", "group": "F", "length_ang": 1.705, "bond_order": 0.5, "charge": -0.66, "hydrogen_bonds_accepted": 0, "angle_from_the_leaving_atom": 92}, {"atoms": "Si6–O12", "group": "OH", "length_ang": 1.77, "bond_order": 0.54, "charge": -0.87, "hydrogen_bonds_accepted": 1, "angle_from_the_leaving_atom": 89}], "other_changing_bonds": [{"atoms": "O11–H21", "length_ang": 1.168, "bond_order": 0.46}, {"atoms": "O12–H19", "length_ang": 1.496, "bond_order": 0.21}, {"atoms": "O13–H19", "length_ang": 1.041, "bond_order": 0.63}, {"atoms": "O13–H21", "length_ang": 1.259, "bond_order": 0.38}]}, {"point": "intermediate 4", "what": "an adduct", "molecules": "Si₂H₄O₅F₄²⁻ + H₃O⁺ + H₂O", "free_energy_at_25_C_kJ_per_mol": {"ωB97M-V": 8.9, "PBE0-D3(BJ)": 15.3, "r²SCAN-D4": 0.0, "LC-ωPBE-D3(BJ)": 14.1, "CCSD(T)": 28.4, "ωB97M-V in C-PCM": 9.1}, "energy_without_thermal_terms_by_ωB97M-V_kJ_per_mol": -84.1, "centre": "Si6", "centre's_charge": 1.95, "centre's_neighbours": [{"atoms": "Si6–O5", "group": "O(Si), which leaves", "length_ang": 1.746, "bond_order": 0.54, "charge": -1.04, "hydrogen_bonds_accepted": 0}, {"atoms": "Si6–F7", "group": "F", "length_ang": 1.738, "bond_order": 0.48, "charge": -0.63, "hydrogen_bonds_accepted": 1, "angle_from_the_leaving_atom": 92}, {"atoms": "Si6–F8", "group": "F", "length_ang": 1.79, "bond_order": 0.42, "charge": -0.6, "hydrogen_bonds_accepted": 1, "angle_from_the_leaving_atom": 90}, {"atoms": "Si6–F9", "group": "F", "length_ang": 1.711, "bond_order": 0.5, "charge": -0.66, "hydrogen_bonds_accepted": 0, "angle_from_the_leaving_atom": 177}, {"atoms": "Si6–F10", "group": "F", "length_ang": 1.705, "bond_order": 0.5, "charge": -0.66, "hydrogen_bonds_accepted": 0, "angle_from_the_leaving_atom": 92}, {"atoms": "Si6–O12", "group": "OH", "length_ang": 1.759, "bond_order": 0.56, "charge": -0.89, "hydrogen_bonds_accepted": 1, "angle_from_the_leaving_atom": 89}]}, {"point": "saddle 5", "what": "Between the two ends of its descents, H17 moves from O11 to O5.", "unstable_mode_per_cm": "113i", "that_mode_mostly_changes": ["O5–H17", "O11–H17"], "free_energy_at_25_C_kJ_per_mol": {"ωB97M-V": 0.8, "PBE0-D3(BJ)": 7.2, "r²SCAN-D4": -9.8, "LC-ωPBE-D3(BJ)": 5.1, "CCSD(T)": 20.1, "ωB97M-V in C-PCM": 1.7}, "energy_without_thermal_terms_by_ωB97M-V_kJ_per_mol": -85.0, "note": "By ωB97M-V, with the thermal terms, it lies under a neighbouring minimum, and so is no barrier from that side.", "centre": "Si6", "centre's_charge": 1.96, "centre's_neighbours": [{"atoms": "Si6–O5", "group": "O(Si), which leaves", "length_ang": 1.86, "bond_order": 0.43, "charge": -0.96, "hydrogen_bonds_accepted": 1}, {"atoms": "Si6–F7", "group": "F", "length_ang": 1.723, "bond_order": 0.48, "charge": -0.64, "hydrogen_bonds_accepted": 0, "angle_from_the_leaving_atom": 88}, {"atoms": "Si6–F8", "group": "F", "length_ang": 1.734, "bond_order": 0.48, "charge": -0.63, "hydrogen_bonds_accepted": 1, "angle_from_the_leaving_atom": 87}, {"atoms": "Si6–F9", "group": "F", "length_ang": 1.687, "bond_order": 0.51, "charge": -0.65, "hydrogen_bonds_accepted": 0, "angle_from_the_leaving_atom": 89}, {"atoms": "Si6–F10", "group": "F", "length_ang": 1.699, "bond_order": 0.52, "charge": -0.65, "hydrogen_bonds_accepted": 0, "angle_from_the_leaving_atom": 176}, {"atoms": "Si6–O12", "group": "OH", "length_ang": 1.752, "bond_order": 0.56, "charge": -0.89, "hydrogen_bonds_accepted": 1, "angle_from_the_leaving_atom": 91}], "other_changing_bonds": [{"atoms": "O5–H17", "length_ang": 1.326, "bond_order": 0.3}, {"atoms": "O11–H17", "length_ang": 1.116, "bond_order": 0.52}]}, "intermediate 3", "saddle 3", "the products' complex"], "barrier_at_25_C_kJ_per_mol": {"ωB97M-V": 51.9, "PBE0-D3(BJ)": 54.2, "r²SCAN-D4": 45.6, "LC-ωPBE-D3(BJ)": 50.0, "CCSD(T)": 65.1, "ωB97M-V in C-PCM": 57.0}}, "net_reaction": {"about": "That bond's reaction with the neutral reagent, between separate molecules in the continuum with no explicit water, each at 1 mol/L but for water, which is pure. Against eight measured equilibria, ωB97M-V's net reactions are 28 kJ/mol (109%) too favourable for the four in which HF replaces a borate's OH, and 6 (47%) off on average for the rest. Against the NBS tables (Wagman et al., J. Phys. Chem. Ref. Data 11, Suppl. 2, 1982), ωB97M-V in SMD hydrates a lone HF 14 kJ/mol (43%) too weakly, and a water 4 kJ/mol (16%) too strongly, which by itself makes the side with HF too high.", "smiles": "F + O[Si](O)(O)O[Si](F)(F)F >> F[Si](F)(F)F + O[Si](O)(O)O", "free_energy_at_25_C_kJ_per_mol": {"ωB97M-V": -12.5, "PBE0-D3(BJ)": -11.0, "r²SCAN-D4": -15.7, "LC-ωPBE-D3(BJ)": -8.5, "CCSD(T)": -12.9, "ωB97M-V in C-PCM": -8.7}, "energy_without_thermal_terms_by_ωB97M-V_kJ_per_mol": -4.9}, "other_saddles_or_held_points": {"about": "These are the structures' own B3LYP-D4 energies, with no thermal terms, above the separate reactants. None is on the paths above.", "list": [{"between": ["an adduct", "an adduct"], "is_a_saddle": true, "energy_kJ_per_mol": -76.5, "changing_bonds_ang": ["F–H 1.33", "O–H 1.24", "O–H 1.18", "O–H 1.07"]}, {"between": ["the reactants' complex", "an adduct"], "is_a_saddle": false, "energy_kJ_per_mol": -71.8, "changing_bonds_ang": ["Si–O 3.37"]}]}, "starts_in_the_search": 9944, "series": ["Si–OSi(OH)₃, with OH or F on the centre, in which what changes is the number of F groups on the centre", "SiF–OSi(OH)₃, with F or OSi(OH)₃ on the centre, in which what changes is the number of OSi(OH)₃ groups on the centre", "SiF₃ bound to another Si through O, in which what changes is the group that leaves", "SiF₃ bound to a glass's dopant through O, in which what changes is the group that leaves", "MF₃–OM(OH)₃, in which what changes is the element M", "MF₃–OSi(OH)₃, in which what changes is the element M", "SiF₃–OSi(OH)₃ with each etchant"], "structures_ang": {"the separate cluster": ["O -0.281 1.280 1.276", "Si -0.908 -0.029 0.536", "O -2.305 0.234 -0.246", "O -1.263 -1.268 1.523", "O 0.275 -0.456 -0.522", "Si 1.671 -0.263 -1.237", "F 1.926 1.240 -1.670", "F 1.758 -1.148 -2.545", "F 2.882 -0.685 -0.307", "H -0.795 1.749 1.951", "H -2.367 0.950 -0.896", "H -0.592 -1.604 2.136"], "held point 1": ["O 1.069 -2.289 0.782", "Si 1.346 -1.636 -0.674", "O 2.499 -0.504 -0.740", "O 1.841 -2.785 -1.722", "O -0.086 -0.982 -1.185", "Si -1.118 0.070 -1.731", "F -1.587 -0.323 -3.199", "F -0.539 1.540 -1.851", "F -2.446 0.130 -0.869", "F -0.452 1.261 1.250", "O -2.335 3.005 0.828", "O 1.922 1.761 0.473", "O -0.764 -1.068 2.228", "H 0.361 -1.868 1.360", "H 2.333 0.368 -0.269", "H 1.381 -3.638 -1.724", "H -0.695 -0.135 1.856", "H -1.624 2.322 0.972", "H 0.988 1.596 0.812", "H 2.460 1.919 1.263", "H -1.654 -1.374 1.998", "H -2.901 2.628 0.139"], "intermediate 1": ["O -1.867 -0.486 1.781", "Si -0.891 0.767 1.423", "O 0.618 0.619 2.031", "O -1.624 2.046 2.139", "O -0.795 0.904 -0.202", "Si -0.130 1.873 -1.353", "F -1.089 2.777 -2.318", "F 0.028 3.185 -0.292", "F 1.485 1.905 -1.606", "F -0.237 0.603 -2.503", "O 2.308 -0.813 0.501", "O 0.566 -1.769 -1.417", "O -1.242 -2.731 0.434", "H -1.666 -1.345 1.321", "H 1.274 0.100 1.490", "H -1.222 2.915 1.994", "H -0.592 -2.441 -0.251", "H 2.945 -0.230 0.061", "H 0.240 -0.973 -1.890", "H 0.899 -2.368 -2.103", "H -0.758 -3.363 0.988", "H 1.749 -1.176 -0.228"], "saddle 1": ["O 1.462 0.251 -1.865", "Si -0.083 -0.297 -1.889", "O -0.628 -0.174 -3.433", "O -0.202 -1.897 -1.561", "O -0.982 0.503 -0.815", "Si -1.172 1.751 0.271", "F -0.475 2.844 -0.798", "F -1.551 0.596 1.473", "F -0.618 2.704 1.509", "F -2.711 2.267 0.079", "O -0.868 -2.009 1.101", "O 1.614 -1.322 2.078", "O 1.520 1.027 0.693", "H 1.712 0.607 -0.975", "H -0.463 0.658 -3.900", "H -0.459 -2.096 -0.629", "H -1.474 -2.638 1.523", "H 0.755 -1.698 1.772", "H 2.291 -1.910 1.709", "H 1.615 0.214 1.251", "H 1.975 1.738 1.168", "H -1.258 -1.118 1.238"], "intermediate 2": ["O -0.470 1.683 -1.458", "Si -0.894 0.115 -1.197", "O -2.506 0.174 -0.827", "O -0.755 -0.784 -2.555", "O -0.039 -0.497 0.015", "Si 1.324 -0.173 1.008", "F 1.371 -1.785 1.505", "F 2.529 0.192 2.139", "F 2.468 -0.453 -0.225", "F 1.272 1.503 0.611", "O -2.342 0.970 1.865", "O 1.859 -1.543 -2.658", "O 0.095 0.182 2.435", "H 0.205 1.976 -0.814", "H -3.028 -0.638 -0.914", "H 0.162 -1.131 -2.709", "H -2.444 1.934 1.897", "H -2.552 0.720 0.937", "H 2.137 -1.209 -1.777", "H 1.994 -2.502 -2.616", "H -0.830 0.517 2.198", "H 0.447 0.752 3.138"], "saddle 2": ["O 0.564 -2.048 -2.297", "Si -0.652 -1.349 -1.447", "O -1.216 -2.621 -0.570", "O -1.789 -0.769 -2.487", "O -0.124 -0.128 -0.517", "Si -1.143 0.999 0.488", "F -2.164 2.062 1.347", "F -1.963 1.470 -0.968", "F 0.007 2.217 0.261", "F -2.288 -0.278 0.689", "O 2.206 0.529 2.147", "O 2.382 0.147 -0.231", "O -0.318 0.514 1.975", "H 0.961 -1.544 -3.022", "H -1.820 -2.346 0.140", "H -2.091 0.119 -2.204", "H 1.167 0.551 2.152", "H 2.506 1.411 2.418", "H 2.406 0.369 0.907", "H 2.695 0.931 -0.713", "H -0.691 -0.294 2.353", "H 1.366 0.057 -0.419"], "intermediate 3": ["O 1.659 0.166 1.909", "Si 1.679 -0.165 0.319", "O 1.866 -1.733 -0.048", "O 2.922 0.552 -0.464", "O 0.218 0.414 -0.252", "Si -1.547 0.727 0.684", "F -1.555 2.225 -0.093", "F -1.335 -0.819 1.372", "F -2.192 0.005 -0.696", "F -3.058 0.941 1.374", "O 0.101 0.598 -2.847", "O -0.414 -3.117 0.293", "O -0.652 1.369 2.027", "H 0.821 0.659 2.161", "H 1.070 -2.322 0.055", "H 3.112 1.482 -0.271", "H 0.129 0.496 -1.257", "H -0.787 0.373 -3.171", "H -0.919 -2.351 0.640", "H -0.838 -3.338 -0.550", "H 0.249 1.510 -3.143", "H -0.529 2.326 1.960"], "saddle 3": ["O 2.299 0.506 -0.808", "Si 1.771 -0.433 0.414", "O 1.688 0.311 1.864", "O 2.905 -1.620 0.458", "O 0.248 -0.985 0.133", "Si -1.848 0.204 0.980", "F -1.018 1.577 0.462", "F -3.240 0.960 1.404", "F -2.221 -0.091 -0.625", "F -2.325 -1.361 1.332", "O -0.632 -1.623 -2.323", "O 0.333 2.027 -1.868", "O -0.927 0.279 2.410", "H 1.638 1.115 -1.230", "H 0.754 0.402 2.194", "H 2.892 -2.226 1.214", "H 0.026 -1.289 -0.786", "H -0.148 -1.172 -3.032", "H -0.277 1.971 -1.104", "H 0.543 2.969 -1.956", "H -1.389 -1.042 -2.125", "H -1.073 -0.480 2.993"], "the products' complex": ["O 1.421 -1.264 1.984", "Si 1.771 -1.184 0.385", "O 3.034 -2.195 0.129", "O 2.318 0.265 -0.121", "O 0.411 -1.605 -0.430", "Si -2.216 0.622 1.271", "F -1.857 2.073 0.564", "F -3.829 0.825 0.840", "F -0.576 0.547 1.780", "F -2.650 0.627 2.851", "O -0.035 -0.221 -2.674", "O 0.442 2.005 -1.091", "O -2.103 -0.761 0.388", "H 0.653 -0.708 2.226", "H 2.995 -3.088 0.503", "H 1.663 0.940 -0.424", "H 0.258 -1.186 -1.324", "H 0.051 0.658 -2.237", "H -0.311 2.180 -0.495", "H 0.722 2.871 -1.426", "H -0.963 -0.281 -2.945", "H -1.200 -1.121 0.246"], "saddle 4": ["O -0.017 -1.790 1.517", "Si 0.981 -0.459 1.516", "O 0.633 0.465 2.833", "O 2.544 -0.965 1.587", "O 0.749 0.313 0.148", "Si 0.014 1.776 -0.459", "F -0.101 2.446 1.139", "F -1.600 1.096 -0.181", "F -0.756 3.174 -1.077", "F 1.534 2.527 -0.648", "O -1.842 -1.457 -0.397", "O 0.061 1.075 -2.084", "O -0.510 -1.370 -2.414", "H -0.159 -2.291 2.334", "H 0.291 1.340 2.552", "H 2.824 -1.518 2.331", "H -1.242 -1.745 0.346", "H -1.898 -0.465 -0.273", "H -0.226 -0.373 -2.327", "H -0.379 1.639 -2.734", "H -1.203 -1.519 -1.373", "H 0.300 -1.899 -2.337"], "intermediate 4": ["O -0.123 -1.746 1.573", "Si 0.944 -0.473 1.553", "O 0.719 0.518 2.846", "O 2.414 -1.191 1.694", "O 0.697 0.293 0.181", "Si -0.049 1.743 -0.444", "F -0.232 2.395 1.157", "F -1.668 1.018 -0.206", "F -0.846 3.125 -1.063", "F 1.454 2.537 -0.576", "O -1.828 -1.488 -0.391", "O 0.052 1.054 -2.060", "O -0.404 -1.476 -2.435", "H -0.143 -2.364 2.318", "H 0.305 1.358 2.556", "H 3.183 -0.627 1.859", "H -1.247 -1.754 0.387", "H -1.883 -0.478 -0.305", "H -0.167 -0.492 -2.340", "H -0.376 1.616 -2.719", "H -1.230 -1.607 -1.263", "H 0.427 -1.963 -2.320"], "saddle 5": ["O -0.502 -0.136 2.827", "Si -0.154 -1.232 1.653", "O 1.151 -2.153 2.017", "O -1.429 -2.258 1.593", "O 0.096 -0.512 0.209", "Si 1.553 0.546 -0.254", "F 1.651 1.023 1.399", "F 2.556 -0.818 0.122", "F 1.390 0.005 -1.843", "F 2.958 1.427 -0.626", "O -1.521 -0.782 -1.600", "O 0.504 1.901 -0.617", "O -1.511 1.653 -2.254", "H 0.090 0.635 2.814", "H 1.915 -1.914 1.453", "H -2.320 -1.898 1.711", "H -0.792 -0.696 -0.759", "H -2.383 -1.052 -1.241", "H -0.715 1.829 -1.655", "H 0.286 2.422 0.168", "H -1.615 0.191 -1.959", "H -1.206 1.820 -3.159"]}, "run_times": ["search by a learned potential (OrbMol-v2) plus a model of solvation, 3 runs (10 to 22 atoms): 83 to 1,436 s each on 16 vCPUs (AMD EPYC, Intel Xeon).", "convergence of saddles, with the descents to their ends, by B3LYP-D4 in C-PCM water, in PySCF, 9 runs (22 atoms): 288 to 911 s each on 8 vCPUs (AMD EPYC).", "relaxation of the lowest candidates by B3LYP-D4 in C-PCM water, in PySCF, 8 runs (22 atoms): 123 to 597 s each on 8 vCPUs (AMD EPYC).", "vibrations by B3LYP-D4 in C-PCM water, in PySCF, 13 runs (12 to 22 atoms): 113 to 867 s each on 16 vCPUs (AMD EPYC).", "relaxation of the lowest candidates by B3LYP-D4 in C-PCM water, in PySCF, 5 runs (2 to 12 atoms): 12 to 435 s each on 4 vCPUs (AMD EPYC, Intel Xeon).", "vibrations by B3LYP-D4 in C-PCM water, in PySCF, 4 runs (2 to 10 atoms): 7 to 75 s each on 4 vCPUs (AMD EPYC, Intel Xeon).", "search by a learned potential (OrbMol-v2) plus a model of solvation, 3 runs (2 to 9 atoms): 11 to 208 s each on 4 vCPUs (AMD EPYC, Intel Xeon).", "def2-TZVPD single points in PySCF, in four functionals in SMD water, and in ωB97M-V also in C-PCM and a vacuum, 17 runs (2 to 22 atoms): 11 to 1,192 s each on 4 vCPUs (AMD EPYC, Intel Xeon)."]}